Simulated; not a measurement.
{"formula": "Pd3SbP", "space_group": "P2_1/c", "property": "Bader charges", "method": {"name": "r²SCAN, with Bader's analysis of the density", "program": "our DFT code", "known_error": "In our tests on over 100 crystals, our DFT code's and VASP's mean charges of an element differed by 0.01 e in the median, and by about 0.3 e at most, in perchlorates, where our DFT code's match a calculation with all the electrons."}, "notes": ["Sites are numbered by element in the order of the structure's list, and are given only where an element's atoms differ by 0.05 e or more.", "A Bader charge is not an oxidation state: in a salt it's usually smaller, and in an alloy it also counts how the atoms share the space.", "Our own script averages the atoms' charges, and gives any maximum of the density on a bond between two like atoms of a non-metal or metalloid to those atoms.", "Electrons between the atoms, as in an electride, count as an atom's unless the density has a maximum there.", "The values leave out spin–orbit coupling."], "values": {"mean_charges_e": {"Pd": -0.13, "Sb": 0.41, "P": -0.02}, "charges_of_unlike_sites_e": {"Pd1": -0.05, "Pd2": -0.12, "Pd3": -0.23}, "mean_basin_volumes_Å3": {"Pd": 16.9, "Sb": 21.1, "P": 14.2}}, "structure": {"cell": {"a": 7.054, "b": 5.504, "c": 9.051, "beta": 101.74}, "sites": [["Pd", "4e", 0.0254, 0.1875, 0.3054], ["Pd", "4e", 0.231, 0.0339, 0.0758], ["Pd", "4e", 0.3627, 0.6837, 0.8905], ["Sb", "4e", 0.4136, 0.1972, 0.8391], ["P", "4e", 0.0494, 0.6907, 0.9509]], "relaxed_in": "r²SCAN", "starting_structure": "a calculated one from the Alexandria database"}, "ground_state": {"method": "r²SCAN", "program": "our DFT code", "energy_above_hull_meV_per_atom": 77, "magnetic_order": "none"}, "run_times": {"this_property": ["Our DFT code, r²SCAN single point with Bader charges (20 atoms, 252 k-points): 44 s on 16 vCPUs (Intel Xeon)."]}}